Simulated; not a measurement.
{"formula": "LaRh2", "space_group": "Fd-3m", "property": "relaxed structure and ground state", "method": {"name": "r²SCAN+rVV10", "program": "dft", "in_general": "The crystal is relaxed with density functional theory in a plane-wave PAW code, using r²SCAN+rVV10, with spin. That is r²SCAN, a meta-GGA functional, with the nonlocal rVV10 term for dispersion forces. DFT starts from a learned potential's guess (PET-MAD or PET-OMat) where that lies near the starting structure, and from the starting structure too where the guess goes far. A few collinear magnetic orders are tried wherever a moment survives, and the relaxation keeps the starting symmetry unless such an order lowers it. All this is at 0 K, for perfectly ordered crystals, without zero-point energy, spin–orbit coupling or a Hubbard U."}, "structure": {"origin_choice": 2, "cell": {"a": 7.618}, "sites": [["La", "8a", 0.125, 0.125, 0.125], ["Rh", "16d", 0.5, 0.5, 0.5]], "relaxed_in": "r²SCAN+rVV10", "starting_structure": "a measured one from the Crystallography Open Database", "before_relaxation": {"space_group": "Fd-3m", "origin_choice": 2, "cell": {"a": 7.628}, "sites": [["La", "8a", 0.125, 0.125, 0.125], ["Rh", "16d", 0.5, 0.5, 0.5]]}}, "values": {"volume_Å3_per_atom": 18.42, "density_g_per_cm3": 10.36, "formation_energy_eV_per_atom": -0.728, "cohesive_energy_eV_per_atom": 6.02, "band_gap_eV": 0.0, "magnetic_order": "none"}, "measured": ["Measured at an unlisted temperature: a = 7.628 Å (Transactions of the Metallurgical Society of AIME 245, 1561, 1969; COD 1539384). The relaxed volume is 0.4% smaller."], "notes_on_the_results": {"notes": ["Relaxed LaRh₂: space group Fd-3m, 6 atoms in the primitive cell, 18.42 Å³ per atom, 10.36 g/cm³", "Neighbours: La has 12 Rh at 3.16 Å and 4 La at 3.30 Å. Rh has 6 Rh at 2.69 Å and 6 La at 3.16 Å [icosahedron].", "Formation energy: −0.728 eV per atom, from double hcp La (space group P6_3/mmc) and fcc Rh (space group Fm-3m).", "Cohesive energy: 6.02 eV per atom, from free atoms. The elements' own are La 4.23, Rh 5.82. The calculated values leave out spin–orbit coupling, which lowers the cohesive energy of this crystal by 0.15 eV per atom, to 5.87. That estimate has only the changes in the elements' own cohesive energies.", "Magnetism: no moments. No lower state came from starting with parallel spins.", "Band gap (r²SCAN+rVV10): none, so it is a metal. The density of states at the Fermi level, averaged over about 0.1 eV, is 0.40 per eV per atom."]}, "run_times": {"this_calculation": ["The learned potential PET-MAD, first guess at the structure, which DFT may not use (6 atoms): 12 s on 4 vCPUs (AMD EPYC).", "r²SCAN+rVV10 single point, 5 runs (6 atoms): from 4 s (7×7×7 k-mesh, light settings) to 9 s (9×9×9 k-mesh) on 4 vCPUs (AMD EPYC), summing to 35 s.", "r²SCAN+rVV10 relaxation (6 atoms, 7×7×7 k-mesh, 5 steps): 12 s on 4 vCPUs (AMD EPYC).", "r²SCAN+rVV10 single point with band energies (6 atoms, 432 k-points, bands at 72 k-points): 7 s on 4 vCPUs (AMD EPYC).", "Together these used 4.4 vCPU-minutes."]}}